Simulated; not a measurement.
{"formula": "YPdAu2", "space_group": "Pmmn", "property": "plasma frequency and Fermi velocity", "method": {"name": "r²SCAN", "program": "The DFT code and BoltzTraP2 26.3.1", "known_error": "In our tests on 28 metals, its plasma frequencies missed the measured ones by 13% in the median and were mostly too high, most of all in the magnets Fe and FeSn, at 1.7 and 2.6 times the measured."}, "notes": ["BoltzTraP2 interpolated the bands from 250 irreducible k-points. The sums over the Fermi surface are at 300 K, without spin–orbit coupling. The plasma frequency is Drude's, unscreened. All electrons are taken to have one mean free path λ, which isn't calculated. Correlations that make electrons heavier are left out."], "structure": {"origin_choice": 2, "cell": {"a": 5.005, "b": 5.655, "c": 5.317}, "sites": [["Y", "2a", 0.25, 0.25, 0.1502], ["Pd", "2b", 0.25, 0.75, 0.1769], ["Au", "4e", 0.25, 0.5023, 0.662]], "relaxed_in": "r²SCAN", "starting_structure": "a calculated one, made by putting other elements into a structure from the Materials Project or the Crystallography Open Database and relaxing it with the learned potential PET-OMat"}, "values": {"plasma_frequency_eV": 4.93, "rms_fermi_velocity_1e5_m_per_s": 7.19, "resistivity_times_mean_free_path_1e-16_ohm_m2": 15.7, "lowest_plasma_frequency_eV": 3.97, "highest_plasma_frequency_eV": 5.45, "resistivity_times_mean_free_path_along_best_axis_1e-16_ohm_m2": 12.8, "resistivity_times_mean_free_path_along_worst_axis_1e-16_ohm_m2": 21.2}, "ground_state": {"method": "r²SCAN", "program": "dft", "energy_above_hull_meV_per_atom": 3, "magnetic_order": "none"}, "notes_on_the_results": {"notes": ["The plasma frequency is 5.45 eV along a, 5.25 along b and 3.97 along c, with a root mean square of 4.93. On their own k-mesh, these sums have 0.34 states per eV and atom at the Fermi level.", "The resistivity times λ is 12.8 × 10⁻¹⁶ Ω m² along a, 15.3 along b and 21.2 along c, with a harmonic mean of 15.7."]}, "run_times": {"this_property": ["r²SCAN single point with band energies (8 atoms, 300 k-points, bands at 96 k-points): 24 s on 4 vCPUs (AMD EPYC).", "r²SCAN single point with band energies, 2 runs (8 atoms, 300 k-points): 10 s (bands at 250 k-points) and 16 s (bands at 320 k-points) on 16 vCPUs (AMD EPYC).", "BoltzTraP2, band interpolation and Boltzmann transport, 2 runs (8 atoms): 9 s (5 bands, 96 irreducible k-points) and 9 s (6 bands, 250 irreducible k-points) on 4 vCPUs (AMD EPYC).", "Together these used 9.7 vCPU-minutes."]}}